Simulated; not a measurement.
{"formula": "SrF2", "space_group": "Fm-3m", "property": "dielectric response", "method": {"name": "r²SCAN perturbation theory, at 0 K", "program": "dft", "known_error": "In our tests against measurements, in r²SCAN, electronic permittivities of main-group and closed-shell compounds were typically 4% too high (65 crystals), and static ones under 20 were 4% off (85, mostly measured at room temperature)."}, "notes": ["The indices and the reflectance, at normal incidence, hold well below the gap and above the vibrations, and the polarisability is by Clausius and Mossotti's relation.", "The listed frequencies are harmonic, at Γ and transverse, with each degenerate set given once. Stability away from Γ wasn't calculated.", "The remaining notes are on the crystal's structure and ground state.", "The gap of a halide in r²SCAN is typically 25 to 35% too narrow, by our tests."], "structure": {"cell": {"a": 5.791}, "sites": [["Sr", "4a", 0, 0, 0], ["F", "8c", 0.25, 0.25, 0.25]], "relaxed_in": "r²SCAN", "starting_structure": "a measured one from the Crystallography Open Database"}, "values": {"static_permittivity": 6.64, "electronic_permittivity": 2.16, "ionic_permittivity": 4.48, "refractive_index": 1.47, "principal_refractive_indices": [1.469, 1.469, 1.469], "birefringence": 0.0, "reflectance_below_the_gap": 0.036, "electronic_polarisability_Å3_per_formula_unit": 3.23, "static_permittivity_tensor": [[6.64, 0, 0], [0, 6.64, 0], [0, 0, 6.64]], "electronic_permittivity_tensor": [[2.16, 0, 0], [0, 2.16, 0], [0, 0, 2.16]], "born_charges_e": [{"site": "Sr", "mean": 2.39}, {"site": "F", "mean": -1.2}], "infrared_active_frequencies_cm-1": [221], "permittivity_that_each_adds": [4.48], "other_optical_frequencies_cm-1": [288], "highest_polar_longitudinal_frequency_cm-1": 388}, "measured": ["The measured static permittivity is 6.46, at 300 K, by the method of substitution, on single crystals (Andeen et al., Journal of Applied Physics, 1971).", "The measured electronic permittivity is 2.07, on a single crystal (quoted by Rodnyi, Physics of the Solid State, 2024).", "The measured refractive index is 1.435, on a powder (Swanson et al., NBS Circular 539, 1955).", "A static permittivity can change greatly with temperature where a phonon is soft.", "An index that is measured with visible or near-infrared light lies above its long-wavelength limit, and the more so the nearer the light is to the gap.", "Measured: electronic permittivity 2.08 (fluorite).", "Measured: electronic permittivity 2.07 (fluorite).", "Measured: highest zone-centre phonon 383 cm⁻¹ (fluorite, 300 K).", "Measured: refractive index 1.438 (at 538 nm).", "Measured: refractive index 1.442 (C1, at 589 nm).", "Measured: refractive index 1.459 (at 300 nm).", "Measured: static permittivity 6.2 (fluorite, 298 K).", "Measured: static permittivity 6.5 (300 K, 500 Hz to 100 GHz).", "Measured: static permittivity 6.5 (300 K, at 500 Hz-100 GHz).", "Measured: zone-centre LO phonon 374 cm⁻¹ (infrared absorption).", "Measured: zone-centre LO phonon 382 cm⁻¹ (fluorite, 298 K).", "Measured: zone-centre LO phonon 383 cm⁻¹ (300 K)."], "ground_state": {"method": "r²SCAN", "program": "dft", "energy_above_hull_meV_per_atom": 0, "magnetic_order": "none"}, "notes_on_the_results": {"notes": ["The ions' part of the static permittivity comes from the vibration at 221 cm⁻¹, whose kinetic energy is 70% F and 30% Sr.", "The lowest optical vibration's kinetic energy is 70% F and 30% Sr, and the highest one's 100% F.", "The structure's symmetry forbids piezoelectricity."]}, "run_times": {"this_property": ["r²SCAN DFPT Γ-point phonons, permittivity and Born charges with their ground state (3 atoms, 6×6×6 k-mesh): 10 s on 4 vCPUs (Intel Xeon)."]}}